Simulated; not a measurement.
{"formula": "Al(OH)3", "space_group": "P2_12_12_1", "property": "Seebeck coefficient against doping and temperature", "of": {"carriers": "electrons"}, "method": {"name": "Boltzmann equation at a constant relaxation time, on HSE06's bands with spin–orbit coupling, as our own script fitted them to its levels and r²SCAN's", "program": "The DFT code and BoltzTraP2 26.3.1", "known_error": "In our only tests with gaps over 1 eV in r²SCAN, on three oxides and TiCoSb, whose gaps reach 2.2 eV, it fell short of all 14 measured coefficients, typically by a third."}, "notes": ["BoltzTraP2 interpolated the bands from 130 k-points that symmetry leaves distinct, and misses further points near the edges by about 2 meV.", "Each mass is that of one parabolic band with as many electrons and the same conductivity or Seebeck coefficient.", "The values without an axis are for grains of all orientations side by side.", "While one sign of carrier conducts, the coefficient depends on how the relaxation time changes with energy, and not on its length. The second set of values has scattering in proportion to the density of states, which in doped crystals missed measurements by more, nearly always falling short, and sometimes had the wrong sign.", "The highest power factor is sought among the dopings of 10¹⁷ to 10²¹ per cm³ that give the coefficient the carriers' own sign, and leave the Fermi level within 0.5 eV of the gap.", "Doping only moves the Fermi level in the static crystal's bands, which is crude at 10²¹ per cm³. Phonon drag and polarons are left out, and whether the crystal can be so doped or so heated isn't calculated.", "The remaining notes are on the crystal's structure and ground state.", "The gap in r²SCAN is typically 20 to 30% too narrow, by our tests."], "caution": "Some of these results are doubtful; see the notes after them.", "values": {"net_doping_per_cm3": [1e+18, 1e+19, 1e+20, 1e+21], "seebeck_coefficient_microvolt_per_K": {"300 K": [-384, -195, -59, null], "600 K": [-474, -279, -110, null], "900 K": [-527, -330, -150, null]}, "seebeck_coefficient_with_scattering_by_density_of_states_microvolt_per_K": {"300 K": [-335, -154, -38, null], "600 K": [-426, -233, -76, null], "900 K": [-478, -283, -110, null]}, "seebeck_coefficient_by_axis_microvolt_per_K": {"a": {"300 K": [-383, -194, -59, null], "600 K": [-473, -278, -110, null], "900 K": [-526, -330, -149, null]}, "b": {"300 K": [-384, -195, -59, null], "600 K": [-474, -279, -110, null], "900 K": [-527, -330, -150, null]}, "c": {"300 K": [-384, -195, -59, null], "600 K": [-474, -279, -110, null], "900 K": [-527, -330, -149, null]}}, "conductivity_over_relaxation_time_1e18_per_ohm_m_s": {"300 K": [0.065, 0.65, 6.3, null], "600 K": [0.064, 0.64, 6.2, null], "900 K": [0.063, 0.63, 6.1, null]}, "conductivity_over_relaxation_time_by_axis_1e18_per_ohm_m_s": {"a": {"300 K": [0.066, 0.66, 6.3, null], "600 K": [0.064, 0.64, 6.2, null], "900 K": [0.063, 0.63, 6.1, null]}, "b": {"300 K": [0.064, 0.64, 6.2, null], "600 K": [0.063, 0.63, 6.1, null], "900 K": [0.062, 0.61, 6.0, null]}, "c": {"300 K": [0.066, 0.66, 6.3, null], "600 K": [0.065, 0.65, 6.3, null], "900 K": [0.063, 0.63, 6.2, null]}}, "fermi_level_above_the_conduction_band_bottom_eV": {"300 K": [-0.05, 0.02, 0.18, null], "600 K": [-0.15, -0.03, 0.17, null], "900 K": [-0.28, -0.1, 0.14, null]}, "conductivity_mass_in_electron_masses": {"300 K": [0.43, 0.43, 0.45, null], "600 K": [0.44, 0.44, 0.45, null], "900 K": [0.45, 0.45, 0.46, null]}, "seebeck_mass_in_electron_masses": {"300 K": [0.42, 0.43, 0.43, null], "600 K": [0.43, 0.43, 0.43, null], "900 K": [0.43, 0.43, 0.44, null]}, "highest_power_factor_over_relaxation_time_1e10_W_per_m_K2_s": {"300 K": 2.7, "600 K": 7.6, "900 K": 14}, "doping_at_that_power_factor_per_cm3": {"300 K": 3e+19, "600 K": 7e+19, "900 K": 1e+20}, "seebeck_coefficient_at_that_power_factor_microvolt_per_K": {"300 K": -130, "600 K": -131, "900 K": -134}, "gap_of_these_bands_eV": 7.88}, "structure": {"cell": {"a": 5.055, "b": 5.12, "c": 7.238}, "sites": [["Al", "4a", 0.2477, -0.0002, 0.4995], ["O", "4a", 0.07, 0.3163, 0.4373], ["O", "4a", 0.0826, 0.3194, 0.0569], ["O", "4a", 0.1352, 0.0357, 0.75], ["H", "4a", 0.0362, 0.1987, 0.7531], ["H", "4a", 0.0779, 0.3294, 0.3017], ["H", "4a", 0.2112, 0.4556, 0.0222]], "relaxed_in": "r²SCAN", "starting_structure": "a calculated one from the Materials Project"}, "ground_state": {"method": "r²SCAN", "program": "dft", "energy_above_hull_meV_per_atom": 0, "magnetic_order": "none"}, "notes_on_the_results": {"notes": ["The bands are r²SCAN's, corrected by a fit to HSE06's own levels at 44 k-points. Near the edges the fit misses a point that is left out of it by about 4 meV, on average.", "The bands have a gap of 7.88 eV, against a gap of 6.70 eV in r²SCAN with spin–orbit coupling.", "Within 0.3 eV of their bottom, the conduction bands have minima at Γ (one valley).", "A null Seebeck coefficient at one doping is where the Fermi level would lie over 0.5 eV beyond the gap, which wasn't calculated."]}, "run_times": {"this_property": ["r²SCAN+SOC single point with band energies, 4 runs (28 atoms, 72 k-points): from 13 s (bands at 27 k-points) to 55 s (bands at 50 k-points) on 16 vCPUs, summing to 1.9 min.", "Gaussian-process model of a hybrid's correction to the bands, 3 runs: 1 to 2 s each on 4 vCPUs (AMD EPYC), summing to 5 s.", "HSE06+SOC single point with band energies, 2 runs (28 atoms, 24 k-points, light settings): 94 s (bands at 19 k-points) and 3.5 min (bands at 15 k-points) on 16 vCPUs.", "BoltzTraP2, band interpolation and Boltzmann transport (28 atoms, 24 bands, 130 irreducible k-points): 11 s on 4 vCPUs (AMD EPYC).", "BoltzTraP2, band interpolation and search for valleys (28 atoms, 24 bands, 130 irreducible k-points): 3 s on 4 vCPUs (AMD EPYC).", "Together these used 1.9 vCPU-hours."]}}